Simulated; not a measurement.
{"formula": "BaYAuSe3", "space_group": "C2/m", "property": "Mössbauer parameters", "of": {"nucleus": "197Au"}, "method": {"name": "r²SCAN+rVV10", "program": "dft", "known_error": "Those of linear gold(I) were 11 to 38% too small, and those of square-planar gold(III) up to 1.9 mm/s off, most of all where the measured one is near zero."}, "notes": ["Spin–orbit coupling is left out, which can move the gradients at and beside Au. In our tests it moved some heavy elements' by next to nothing, and Bi's in Bi₂Se₃ by over half.", "The line was fitted to shifts from −1.47 to +2.45 mm/s, so one outside that range may be further off.", "The remaining notes are on the crystal's structure and ground state.", "The ground state's two gaps alone don't show whether spin–orbit coupling has inverted the bands."], "caution": "The crystal's structure or ground state is in some doubt; see the notes after the results.", "structure": {"cell": {"a": 18.395, "b": 4.17, "c": 8.622, "beta": 100.65}, "sites": [["Ba", "4i", 0.1305, 0, 0.5799], ["Y", "4i", 0.1634, 0, 0.0889], ["Au", "4i", 0.4572, 0, 0.7863], ["Se", "2a", 0, 0, 0], ["Se", "2d", 0, 0.5, 0.5], ["Se", "4i", 0.3161, 0, 0.6767], ["Se", "4i", 0.3242, 0, 0.1294]], "relaxed_in": "r²SCAN+rVV10", "starting_structure": "a calculated one from the Open Quantum Materials Database"}, "values": {"sites": {"Au": {"isomer_shift_mm_per_s": null, "quadrupole_splitting_mm_per_s": 1.28, "Vzz_1e21_V_per_m2": 11.9, "asymmetry": 0.26, "Vzz_axis": "along b"}}}, "ground_state": {"method": "r²SCAN+rVV10", "program": "dft", "energy_above_hull_meV_per_atom": 88, "magnetic_order": "none"}, "notes_on_the_results": {"notes": ["The parameters are for atoms at rest. Velocities are for the γ ray of 77.3 keV. The splitting has the sign of eQVzz, for the ground level's tabulated quadrupole moment Q of +547 mb (Stone, IAEA, INDC(NDS)-0833, 2021).", "At Au the isomer shift comes out as −1.63 mm/s.", "By Löwdin's projections in the DFT code, Au's d orbitals hold 9.77 electrons, and dxy + dx²−y² − (dxz + dyz)/2 − dz² is −0.01, with z along the axis of Vzz. These counts move charge from anions to cations, so they compare only between sites with like neighbours, and to about 0.03 electron. A positive imbalance makes Vzz more positive, but uneven p orbitals, which aren't counted, often outweigh it.", "The isomer shift is against a source in Pt, from the density at the nucleus by a straight line that is fitted to the measured shifts of 12 sites. It misses those by nearly a fifth of their range, so the shift isn't given as a value.", "The remaining notes are on the crystal's structure and ground state.", "Another structure of this formula, one built by analogy with a form of BaGdAuSe₃, in space group Cmcm, lies 72 meV per atom below the crystal.", "In r²SCAN+rVV10, a gap as narrow as this crystal's is often half the real one, or less."]}, "run_times": {"this_property": ["r²SCAN+rVV10 single point with electric field gradients (12 atoms, 144 k-points): 19 s on 4 vCPUs (Intel Xeon).", "r²SCAN+rVV10 single point (12 atoms, 144 k-points): 19 s on 16 vCPUs (Intel Xeon).", "Together these used 6.3 vCPU-minutes."]}}